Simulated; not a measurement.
{"material": "amorphous ZrO₂", "defect": "holes trapped by the film itself, singly and as a closed-shell pair", "method": "These results are calculated by density functional theory, in the hybrid HSE06 unless a key names another functional. The film is modelled by 6 periodic cells, with no surface, which were chosen from 12 for a low energy and a wide gap. First the learned potential PET-MAD-S 1.6 quenched them from the melt at about 70 K/ps, with springs to keep hot anions from pairing. r²SCAN then aged each by keeping whichever of over 100 local disturbances lowered it, and r²SCAN+rVV10 relaxed it to zero stress. Plain r²SCAN then relaxed its atoms once more. Each site is one cell, with the deepest trap that was found in it at each charge. A pair can lie elsewhere than a single carrier, or switch several bonds, so U needn't be one trap's. Our plane-wave PAW DFT code relaxed each charge at fixed volume and spin, first in r²SCAN (500 eV) from distorted starts and from the neighbouring charges' structures, and then in HSE06 (450 eV) from the best of those, at Γ. Spin–orbit coupling and zero-point motion are left out. Charged cells have Kumagai and Oba's correction, and vertical levels that of Gake et al., both in our own code, with the film's dielectric constants from perturbation theory in r²SCAN, at Γ in one to three of its cells.", "known_error": "In our tests, mostly on vacancies, H and main-group guests in oxides and nitrides, a site's thermodynamic level in HSE06 moved by 0.05 eV in VASP at the same structures (root mean square), by 0.2 in a cell four times as large, and by 0.2 with 60% more starts, which moved a mean of six sites by 0.1. Most hardly moved, and a few by 1 eV or more. Those starts moved HSE06's vertical levels by 0.4 eV, and formation energies in both HSE06 and r²SCAN by 0.2, apart from two sites in Si₃N₄. Where we compared them, HSE06's gaps of such cells lay from about 1.5 eV under measured ones (SiO₂ and AlN) to about 1 over (Nb₂O₅), so whether a level near an edge is in a real film's gap isn't settled.", "check_against_measurements": "In HSE06, eleven vertical levels in amorphous oxides were 0.9 eV from measured absorption, photoemission and detrapping energies (root mean square), which misses our bar of 0.6, though an absorption also has the attraction that these leave out. The error in a change was 1.2 eV, against 2.1 for predicting none. HSE06's thermodynamic levels in two silicate glasses failed against redox potentials in melts: under 80% of pairs were in order, and changes were worse than predicting none. A melt compensates each charge and these cells don't, and the errors follow the defect's charge, by about 1 eV for each unit.", "definitions": "A level is the Fermi level at which two relaxed charges are equal in energy, whatever barrier lies between them. A vertical level keeps the atoms of its first charge, and has no attraction between electron and hole. Each method's edges are its own highest filled and lowest empty levels of the same cell with nothing added. They can be tail states, and they and the film's own traps can lie on the miscoordinated atoms that a fast quench leaves. U is the level at which a charge gains an electron less that at which it loses one. A carrier counts as spread if under about half of it lies in a sphere of 15 atoms' volume. So small a cell can't hold a shallow, hydrogen-like state. A state with no unpaired electron is spin-restricted. Each method has its own state of each charge, which is the lowest that it found, except that one with a spread carrier has to be 0.7 eV lower to count. Charges that weren't tried can be lower, as the film itself can trap further carriers. A bond is any contact within 0.45 Å of the covalent radii's sum that no third atom bridges at over 80°. An atom's spin or share is that in its Voronoi cell.", "charges_tried": ["+2", "+1", "0"], "site": "6 of 6", "the_host_cells_atoms_by_number_of_bonds_in_r2scan": {"O": {"2": 3, "3": 46, "4": 23}, "Zr": {"5": 1, "6": 15, "7": 19, "8": 1}}, "structure_before_relaxing_made_from_the_r2scan_host": {"lattice_angstrom": [[10.994, 0.081, 0.074], [0.081, 10.905, 0.126], [0.074, 0.126, 11.398]], "positions_angstrom": {"O1": [4.86, 6.27, 2.72], "O2": [1.33, 9.78, 9.16], "O3": [1.56, 4.63, 2.19], "O4": [8.63, 9.08, 5.44], "O5": [1.15, 8.59, 0.86], "O6": [3.17, 3.55, 7.18], "O7": [1.29, 1.63, 1.76], "O8": [3.25, 0.79, 4.55], "O9": [8.78, 1.88, 11.35], "O10": [1.94, 6.89, 8.3], "O11": [4.23, 0.2, 7.14], "O12": [4.74, 4.0, 4.58], "O13": [1.36, 8.25, 5.72], "O14": [10.68, 7.02, 3.38], "O15": [9.12, 9.49, 0.29], "O16": [6.85, 5.17, 5.95], "O17": [9.93, 2.84, 2.06], "O18": [4.96, 5.86, 8.53], "O19": [7.55, 9.6, 9.31], "O20": [2.74, 5.62, 5.71], "O21": [7.05, 10.8, 6.62], "O22": [7.15, 7.21, 10.56], "O23": [6.08, 8.7, 4.34], "O24": [2.41, 1.27, 8.63], "O25": [8.53, 10.79, 3.04], "O26": [8.61, 3.41, 7.22], "O27": [5.68, 0.13, 3.44], "O28": [7.58, 5.42, 1.07], "O29": [0.25, 1.06, 4.26], "O30": [7.29, 3.99, 10.38], "O31": [9.87, 10.48, 9.27], "O32": [3.7, 9.11, 5.3], "O33": [3.99, 8.4, 8.26], "O34": [10.1, 6.32, 1.08], "O35": [4.88, 6.81, 5.82], "O36": [9.74, 4.17, 11.08], "O37": [2.22, 6.03, 0.09], "O38": [5.79, 3.35, 7.77], "O39": [5.4, 1.76, 5.48], "O40": [8.26, 4.4, 3.23], "O41": [3.13, 10.69, 11.05], "O42": [10.56, 3.95, 4.82], "O43": [4.65, 7.76, 10.76], "O44": [3.84, 3.52, 2.21], "O45": [0.65, 4.57, 8.17], "O46": [1.56, 3.14, 10.99], "O47": [7.77, 1.54, 8.84], "O48": [0.28, 0.12, 0.01], "O49": [0.97, 2.34, 6.91], "O50": [8.19, 2.13, 5.07], "O51": [9.76, 0.25, 6.69], "O52": [10.43, 7.45, 10.1], "O53": [6.68, 10.76, 0.66], "O54": [9.17, 5.47, 8.89], "O55": [4.88, 5.27, 11.4], "O56": [10.93, 6.08, 6.26], "O57": [7.51, 7.74, 2.2], "O58": [3.2, 4.48, 9.71], "O59": [2.13, 3.36, 4.54], "O60": [9.99, 8.19, 7.39], "O61": [2.49, 6.91, 3.2], "O62": [8.65, 6.5, 4.8], "O63": [4.62, 2.54, 10.69], "O64": [10.85, 9.64, 4.29], "O65": [10.77, 2.22, 9.39], "O66": [2.59, 9.57, 2.97], "O67": [6.43, 2.47, 2.07], "O68": [5.2, 10.3, 9.78], "O69": [3.85, 0.82, 1.68], "O70": [1.78, 10.8, 6.7], "O71": [5.13, 8.7, 1.71], "O72": [6.96, 8.06, 7.41], "Zr73": [1.81, 3.17, 8.94], "Zr74": [4.86, 4.76, 6.45], "Zr75": [8.81, 6.31, 2.68], "Zr76": [0.59, 2.77, 3.28], "Zr77": [10.78, 2.15, 0.3], "Zr78": [8.27, 11.0, 10.63], "Zr79": [2.06, 10.68, 1.35], "Zr80": [8.59, 9.63, 7.56], "Zr81": [4.85, 0.69, 11.36], "Zr82": [5.99, 8.37, 9.26], "Zr83": [1.09, 4.3, 6.12], "Zr84": [8.92, 3.3, 9.26], "Zr85": [1.01, 6.73, 1.73], "Zr86": [5.31, 10.55, 5.5], "Zr87": [2.97, 1.64, 6.38], "Zr88": [1.74, 10.13, 4.79], "Zr89": [10.83, 6.56, 8.28], "Zr90": [9.38, 0.24, 4.6], "Zr91": [4.16, 8.17, 3.35], "Zr92": [8.58, 4.17, 5.24], "Zr93": [4.9, 2.08, 3.3], "Zr94": [6.91, 7.29, 5.61], "Zr95": [7.09, 1.93, 6.89], "Zr96": [8.93, 6.11, 10.81], "Zr97": [6.99, 9.75, 2.47], "Zr98": [0.28, 0.51, 7.99], "Zr99": [10.95, 9.33, 10.79], "Zr100": [10.35, 7.87, 5.25], "Zr101": [8.01, 3.36, 1.32], "Zr102": [3.33, 10.3, 8.94], "Zr103": [2.94, 4.11, 0.49], "Zr104": [3.01, 7.53, 6.56], "Zr105": [3.26, 4.99, 3.58], "Zr106": [5.44, 4.09, 9.67], "Zr107": [3.37, 6.56, 9.74], "Zr108": [5.81, 6.78, 0.9]}}, "gap_in_hse06_ev": 5.24, "gap_in_r2scan_ev": 4.07, "levels": [{"charges": "+2/+1", "above_valence_edge_in_hse06_ev": 1.59, "below_conduction_edge_in_hse06_ev": 3.65, "above_valence_edge_in_r2scan_ev": 0.58}, {"charges": "+1/0", "above_valence_edge_in_hse06_ev": 0.9, "below_conduction_edge_in_hse06_ev": 4.34, "above_valence_edge_in_r2scan_ev": 0.23}, {"charges": "+2/0", "above_valence_edge_in_hse06_ev": 1.25, "below_conduction_edge_in_hse06_ev": 3.99, "above_valence_edge_in_r2scan_ev": 0.41}], "vertical_levels": [{"from_charge": "+1", "to_charge": "0", "above_valence_edge_in_hse06_ev": 2.54, "below_conduction_edge_in_hse06_ev": 2.7}], "u_by_charge_in_hse06_ev": {"+1": -0.69}, "states_in_hse06": [{"charge": "+2", "unpaired_electrons": 0, "carriers": "bound", "lowest_of_the_charges_tried_at_fermi_levels": "below 1.25 eV", "correction_included_in_hse06_ev": 0.28, "new_bonds_between_anions": ["O39–O50 at 1.45 Å"], "trapped_pairs": [{"what": "two holes, in a new bond", "mainly_on": [{"atom": "O39", "bonds": "O at 1.45, Zr at 2.23, Zr at 2.36, Zr at 2.49 Å"}, {"atom": "O50", "bonds": "O at 1.45, Zr at 2.15, Zr at 2.33 Å"}]}], "other_minima": [{"uncorrected_energy_over_this_in_hse06_ev": 0.35, "unpaired_electrons": 0}], "unpaired_electrons_tried_in_either_method": [0], "starts": {"HSE06": 2, "r²SCAN": 12}, "largest_force_ev_per_angstrom": 0.013, "relaxed_positions_of_atoms_that_moved_over_0.15_angstrom": {"O8": [3.69, 1.01, 4.6], "O11": [4.34, 0.45, 7.04], "O12": [4.61, 3.89, 4.66], "O29": [0.3, 0.9, 4.23], "O39": [6.22, 1.96, 5.05], "O42": [10.44, 3.79, 4.88], "O50": [7.66, 2.15, 5.05], "O63": [4.72, 2.45, 10.52], "O64": [10.89, 9.48, 4.21], "O67": [6.45, 2.44, 1.91], "Zr90": [9.46, -0.03, 4.54], "Zr92": [8.49, 4.32, 5.27], "Zr93": [4.91, 2.08, 3.1], "Zr95": [7.07, 1.92, 7.11]}}, {"charge": "+1", "unpaired_electrons": 1, "carriers": "bound", "correction_included_in_hse06_ev": 0.08, "atoms_with_most_spin": [{"atom": "O50", "spin": 0.81, "bonds": "Zr at 2.15, Zr at 2.37, Zr at 2.49 Å"}, {"atom": "O26", "spin": 0.16, "bonds": "Zr at 2.12, Zr at 2.14, Zr at 2.17 Å"}], "other_minima": [{"uncorrected_energy_over_this_in_hse06_ev": 0.14, "unpaired_electrons": 1}], "unpaired_electrons_tried_in_either_method": [1], "starts": {"HSE06": 6, "r²SCAN": 12}, "largest_force_ev_per_angstrom": 0.019, "relaxed_positions_of_atoms_that_moved_over_0.15_angstrom": {"O29": [0.38, 0.94, 4.23], "O30": [7.32, 4.14, 10.26], "O39": [5.6, 1.76, 5.36], "O40": [8.41, 4.48, 3.34], "O42": [10.61, 3.79, 4.81], "O50": [8.33, 2.23, 5.16], "O56": [10.53, 5.85, 6.25], "O62": [8.55, 6.64, 4.77], "O67": [6.52, 2.51, 2.19], "Zr90": [9.5, 0.11, 4.59], "Zr92": [8.78, 4.54, 5.38], "Zr101": [8.11, 3.38, 1.46]}}, {"charge": "0", "unpaired_electrons": 0, "lowest_of_the_charges_tried_at_fermi_levels": "above 1.25 eV", "unpaired_electrons_tried_in_either_method": [0], "starts": {"HSE06": 2, "r²SCAN": 3}, "largest_force_ev_per_angstrom": 0.017}]}